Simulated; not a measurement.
{"step": "Zn(C2H5)2* + IrCl3* → Zn(C2H5)2Cl* + IrCl2*", "face": "Ir(111)", "about": "Part of a network of reactions for the thermal atomic layer deposition of Ir on itself. The slab was cut from the crystal at rev-vdW-DF2's lattice (a = 3.859 Å), and is 11.1 Å thick, with its lowest 67% of atoms held. In rev-vdW-DF2's tests of this slab with Cl, CO and an adatom, a finer k-mesh than the energies' moved an energy of adsorption by up to 0.02 eV (1.0%), a wider cell (where the site was the same) by 0.05 eV (2.3%), and more held layers by 0.06 eV (2.9%), where the percentages are of those energies' mean size.", "method": "Plane-wave PAW DFT in our DFT code. rev-vdW-DF2 made the structures and vibrations, from starts that learned potentials proposed, and r²SCAN+rVV10, optB88-vdW and RPBE are single points on those structures. optB88-vdW is close kin to rev-vdW-DF2, so their agreement shows little, and RPBE has no dispersion, so it binds large fragments too weakly. A star marks what is adsorbed. Each fragment is alone in its cell on a clean face, where a film that grows is crowded and rough. Energies are electronic, with no zero-point energy unless they say so. The slab is Ir96, with its lowest 64 atoms held, in a cell of 1.03 nm² by 30 Å, with a dipole correction. Its k-mesh is 2×2 shifted for structures and 3×3 shifted for energies, which are extrapolated from a Gaussian smearing of 0.2 eV. Each energy had a search for lower electronic states. rev-vdW-DF2's also tested for a magnet, and the other methods have spin only where it found one. Reactants and products are each at their lowest found, and apart, from runs that aren't among those timed here. For a metal complex that any cycle doses, a whole silane, H2, O2, O3 and N2O, that is only among the forms in which it lands from the gas.", "search": "The learned potential PET-MAD began 36 scans and 80 guesses with the bonds half made, and refined the lowest.", "known_errors": ["Against 9 binding energies of H, O and small molecules on Ru, Rh and Ir, derived from measurements, the mean absolute error was 0.33 eV (29% of the mean size) in rev-vdW-DF2, 0.49 (43%) in r²SCAN+rVV10, 0.33 (29%) in optB88-vdW and 0.29 (25%) in RPBE. In rev-vdW-DF2, all of them were too strong. RPBE's error is mostly that of NH₃ and two alkanes, which it binds too weakly or not at all. In rev-vdW-DF2, 7 differences between them of over 0.2 eV (0.61 on average) were 25% off, and 100% had the right sign. So rev-vdW-DF2 missed our pass mark (0.2 eV and 25%, with differences under 50% off and 85% right in sign). Trends between faces are barely tested. No measured case had a halogen, a precursor or a large ligand, or was on Mo or a compound.", "In all 26 whole reactions that were checked against tabulated enthalpies (of metal halides, carbonyls and RuO₄), all four methods put the way from the gaseous precursor to the film too far uphill, by a mean 1.6 to 1.9 eV a molecule (47% to 57% of the mean size). Their spread doesn't show this error, and how it's shared among the steps is unknown.", "A random 162 steps were searched again on PET-MAD alone, about three times as hard and from another seed. In rev-vdW-DF2 its top was over 0.1 eV lower (about 14% of a typical barrier) in 24, and that much higher in 11. Only 10 of the lower ones were converged saddles that lead to the products, and those were at most 0.5 eV lower.", "As a test of the program alone, VASP made r²SCAN+rVV10 single points on the same structures for 1099 steps of smaller fragments without spin. Its barriers differed from our DFT code's by a mean 0.004 eV (0.6% of their mean size), and by at most 0.03."], "outcome": "Its barrier is unknown, which doesn't show that the step is slow. The search with the potential found no path from these reactants to these products.", "notes": ["Zn(C2H5)2Cl* has no energy, as it relaxed to ZnCl* + 2 C2H5*."], "notes_on_the_results": {"doubts": ["IrCl2* is 0.15 eV higher in rev-vdW-DF2 in the lowest pose found with no bond past the usual limit."]}, "run_times": ["a search for a fragment's poses with the learned potential PET-MAD (111 atoms): 2,425 s on 16 vCPUs (Intel Xeon).", "a search for a step's saddles with the learned potential PET-MAD (115 atoms): 5,604 s on 16 vCPUs (Intel Xeon)."]}